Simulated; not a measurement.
{"material": "Mg₂Y on AlGaN₂(0001)", "family": "contacts to nitride semiconductors", "design": {"semiconductor": "AlGaN2", "face": "(0001)", "contact": "Mg2Y"}, "name": "Mg₂Y on AlGaN₂(0001)", "semiconductor": "AlGaN2", "semiconductor_face": "(0001)", "contact": "Mg2Y", "contact_structure": "relaxed from COD 1538856", "contact_space_group": "P6_3/mmc", "spin": "none, so any magnetic order is left out", "terminating_element": null, "segregated_element": null, "method": "Periodic cells of alternating semiconductor and contact, each with two interfaces and its own orientation of the contact, which takes the strain. The learned potential PET-MAD chose each cell's endings and arrangement. Our DFT code then relaxed all but the semiconductor's middle in r²SCAN (PAW, 480 eV). A barrier joins r²SCAN's Fermi level to the bulk's HSE06 band edges through the electrostatic potential in that middle, with spin–orbit coupling in the valence edge. It is the named face's, and the interface energy is the mean of that face's and the opposite one's. The interface energy is against the bulk semiconductor and the strained contact, whose strain energy is the learned potential's, at the chemical potentials given, which are in the middle of any range that is left free, and against the pure element for any added atoms. That with no reservoir has each cell at the potentials that favour it least, of those that the two crystals allow with the difference between the two mixed elements held as given. A relaxation has settled once its forces are under 0.12 eV/Å and the next step promises under 0.03 eV, or once they are under 0.35 eV/Å and two steps have gained under 0.03 eV.", "check_against_measurements": {"summary": "This method failed its comparison with measurements on such contacts. Against published electron barriers of 13 contacts on GaN and AlN, it was 1.16 eV off (root mean square), though studies of n-type and p-type layers differ by more than that among themselves. Within one study, the difference between two contacts was 1.00 eV off, which is worse than the 0.42 eV of predicting none. AlGaN₂, BN, most compounds and interface energies are unchecked. That comparison came before the search was made to favour stoichiometric faces, and a rerun of most of its cases was still worse than predicting none. The calculated gaps of GaN and AlN are 3.15 and 5.61 eV, against a measured 3.43 (Liu et al., MRS Proceedings) and 6.02 (Physical Review B 82, 075208, 2010). So these values are this method's, and aren't known to be a real contact's.", "properties": {}}, "notes": ["across this face the ordered alloy is a stack of pure planes, and each face is tried with only three of its four endings, so which parent compound's layer the contact meets, and a surplus of up to a plane, needn't be a preference", "on this polar face the barrier is rough, as the potential's slope in the semiconductor's middle is followed in a straight line to the face", "every interface is clean and at 0 K; the search lets the outer 3 to 4 Å of each crystal mix, which for a reactive metal can take up most or all of the contact, as that may be only 11 Å thick", "the search is short and can miss the lowest arrangement, and the barriers have no image lowering or band bending", "the k-mesh is shifted to leave out the zone's centre, so states at a band's very edge aren't sampled; a negative barrier means that the Fermi level lies in the band, and its size is rough", "VASP supplied the band edges' small steps from the k-mesh to the true extrema, and the spin–orbit shift", "the two mixed elements' chemical potentials differ as the energies of formation of AlN and GaN do, or as nearly as the contact allows", "in choosing the cells, any more or less N than a stoichiometric face has was priced at whichever end of the semiconductor's range of chemical potentials favours it least", "AlGaN₂ is an ordered crystal, which stands for the alloy with equal parts", "the search could add or remove outer atoms, so the element that meets the contact needn't be the one that usually ends this face"], "caution": "Some of these results are doubtful; see the notes after them.", "electron_barrier_eV": 1.36, "hole_barrier_eV": 2.82, "hse06_band_gap_eV": 4.18, "interface_energy_J_per_m2": -0.55, "interface_energy_with_no_reservoir_J_per_m2": 0.16, "values_are": "means over the cells", "cells_without_a_result": 0, "barrier_standard_error_eV": 0.27, "barrier_standard_error_is": "from the 0.27 eV by which such a contact's cells usually scatter", "chemical_potentials_against_the_elements_eV": {"Al": -2.6, "Ga": -0.65, "N": -0.65, "Mg": -0.09, "Y": -0.18}, "cells": [{"contact_face": "(0001)", "contact_strains_percent": [3.9, 3.9], "area_angstrom2": 34.3, "formula": "Al16Ga17Mg17N37Y11", "electron_barrier_eV": 1.36, "hole_barrier_eV": 2.82, "interface_energy_J_per_m2": -0.55, "rough_electron_barrier_at_the_opposite_face_eV": 1.06, "k_mesh": [6, 6, 1], "largest_force_eV_per_angstrom": 0.092, "relaxation_settled": true, "thickest_mixed_layer_angstrom": 3.4, "contact_atoms": 28, "contact_atoms_over_3.6_angstrom_from_the_semiconductors": 13, "structure_from_the_learned_potential": {"lattice_angstrom": [[6.291, 0.0, 0.0], [-3.145, 5.448, 0.0], [-1.192, -2.006, 43.521]], "species": ["Mg", "Mg", "Mg", "N", "N", "Y", "Mg", "Y", "N", "N", "N", "N", "Ga", "Ga", "Ga", "Ga", "N", "N", "N", "N", "Al", "Al", "Al", "Al", "N", "N", "N", "N", "Ga", "Ga", "Ga", "Ga", "N", "N", "N", "N", "Al", "Al", "Al", "Al", "N", "N", "N", "N", "Ga", "Ga", "Ga", "Ga", "N", "N", "N", "N", "Al", "Al", "Al", "Al", "N", "N", "N", "N", "Ga", "Ga", "Ga", "Ga", "Al", "Al", "N", "N", "N", "N", "Al", "Al", "Y", "N", "Y", "N", "N", "Mg", "Y", "Ga", "Mg", "Mg", "Mg", "Y", "Mg", "Y", "Mg", "Mg", "Mg", "Y", "Mg", "Y", "Mg", "Mg", "Mg", "Y", "Mg", "Y"], "cartesian_positions_angstrom": [[-0.376, 5.695, -14.943], [1.255, 3.072, -14.902], [4.294, 3.127, -14.648], [-0.346, 1.925, -14.032], [-1.595, 4.92, -13.443], [2.684, 5.443, -12.834], [2.267, 1.261, -12.264], [-0.312, 3.522, -12.235], [1.556, 2.673, -10.676], [3.136, 0.012, -10.667], [3.13, 5.46, -10.549], [-1.543, 2.741, -10.506], [1.57, 4.525, -9.896], [3.186, 1.842, -9.842], [-1.613, 4.577, -9.824], [0.006, 1.784, -9.805], [1.565, 4.53, -7.941], [3.147, 1.817, -7.909], [-1.574, 4.55, -7.896], [0.006, 1.812, -7.882], [4.722, 2.729, -7.309], [3.148, -0.001, -7.314], [1.575, 2.724, -7.307], [3.136, 5.443, -7.308], [-0.006, -0.002, -5.434], [-1.574, 2.726, -5.434], [3.147, 0.001, -5.437], [1.574, 2.726, -5.433], [1.57, 4.54, -4.751], [3.146, 1.817, -4.754], [-1.574, 4.542, -4.756], [-0.001, 1.816, -4.756], [1.573, 4.54, -2.798], [3.145, 1.816, -2.798], [-1.573, 4.54, -2.798], [0.0, 1.816, -2.798], [0.0, 0.0, -2.226], [-1.573, 2.724, -2.226], [3.145, 0.0, -2.226], [1.573, 2.724, -2.226], [0.0, 0.0, -0.334], [-1.573, 2.724, -0.334], [3.145, 0.0, -0.334], [1.573, 2.724, -0.334], [1.573, 4.54, 0.334], [3.145, 1.816, 0.334], [-1.573, 4.54, 0.334], [0.0, 1.816, 0.334], [1.573, 4.54, 2.3], [3.145, 1.816, 2.3], [-1.573, 4.54, 2.3], [0.0, 1.816, 2.3], [0.0, 0.0, 2.872], [-1.573, 2.724, 2.872], [3.145, 0.0, 2.872], [1.573, 2.724, 2.872], [0.008, -0.003, 4.757], [-1.586, 2.741, 4.783], [3.14, -0.022, 4.762], [1.574, 2.728, 4.947], [1.582, 4.624, 5.418], [3.194, 1.756, 5.382], [-1.578, 4.564, 5.455], [-0.063, 1.776, 5.382], [4.673, 2.753, 7.859], [1.572, 2.72, 7.262], [-0.02, 1.81, 7.404], [3.121, 1.737, 7.446], [-1.587, 4.573, 7.389], [1.602, 4.554, 7.43], [3.146, -0.115, 8.129], [0.027, -0.003, 8.164], [0.044, 2.549, 10.162], [0.122, 0.241, 10.005], [3.043, 2.132, 10.201], [3.225, -0.193, 10.008], [4.698, 2.385, 11.49], [-1.561, 4.89, 11.249], [4.854, -0.064, 11.542], [4.78, 2.588, 13.394], [1.602, 2.126, 13.694], [3.203, -0.623, 14.431], [3.203, 4.793, 14.464], [4.78, 2.058, 16.153], [1.639, 0.415, 16.742], [1.634, 3.955, 17.391], [-1.507, 3.912, 19.157], [3.247, 1.256, 19.177], [0.025, 1.258, 19.176], [1.635, 3.956, 20.986], [1.635, 0.316, 21.577], [4.782, 2.141, 22.159], [1.63, 2.194, 23.972], [3.155, 4.831, 23.997], [0.116, 4.827, 23.979], [4.775, 2.124, 25.637], [1.682, 0.293, 26.34], [1.551, 4.108, 27.374]]}, "structure_relaxed_in_r2scan": {"lattice_angstrom": [[6.291, 0.0, 0.0], [-3.145, 5.448, 0.0], [-1.238, -2.007, 43.626]], "species": ["Mg", "Mg", "Mg", "N", "N", "Y", "Mg", "Y", "N", "N", "N", "N", "Ga", "Ga", "Ga", "Ga", "N", "N", "N", "N", "Al", "Al", "Al", "Al", "N", "N", "N", "N", "Ga", "Ga", "Ga", "Ga", "N", "N", "N", "N", "Al", "Al", "Al", "Al", "N", "N", "N", "N", "Ga", "Ga", "Ga", "Ga", "N", "N", "N", "N", "Al", "Al", "Al", "Al", "N", "N", "N", "N", "Ga", "Ga", "Ga", "Ga", "Al", "Al", "N", "N", "N", "N", "Al", "Al", "Y", "N", "Y", "N", "N", "Mg", "Y", "Ga", "Mg", "Mg", "Mg", "Y", "Mg", "Y", "Mg", "Mg", "Mg", "Y", "Mg", "Y", "Mg", "Mg", "Mg", "Y", "Mg", "Y"], "cartesian_positions_angstrom": [[-0.366, 5.686, -14.958], [1.263, 3.102, -14.906], [4.326, 3.142, -14.682], [-0.302, 1.929, -14.008], [-1.55, 4.923, -13.411], [2.716, 5.433, -12.846], [2.315, 1.283, -12.319], [-0.302, 3.497, -12.266], [1.558, 2.67, -10.625], [3.134, 0.017, -10.63], [3.123, 5.459, -10.53], [-1.536, 2.745, -10.476], [1.567, 4.525, -9.897], [3.186, 1.842, -9.848], [-1.608, 4.584, -9.838], [0.009, 1.783, -9.802], [1.564, 4.53, -7.916], [3.148, 1.818, -7.892], [-1.574, 4.552, -7.88], [0.005, 1.811, -7.856], [4.721, 2.73, -7.319], [3.147, 0.001, -7.32], [1.575, 2.723, -7.312], [3.136, 5.442, -7.312], [-0.005, -0.004, -5.421], [-1.573, 2.726, -5.425], [3.148, 0.001, -5.427], [1.575, 2.725, -5.421], [1.57, 4.539, -4.755], [3.148, 1.816, -4.759], [-1.572, 4.541, -4.76], [-0.0, 1.816, -4.762], [1.573, 4.54, -2.798], [3.145, 1.816, -2.798], [-1.573, 4.54, -2.798], [0.0, 1.816, -2.798], [0.0, 0.0, -2.226], [-1.573, 2.724, -2.226], [3.145, 0.0, -2.226], [1.573, 2.724, -2.226], [0.0, 0.0, -0.334], [-1.573, 2.724, -0.334], [3.145, 0.0, -0.334], [1.573, 2.724, -0.334], [1.573, 4.54, 0.334], [3.145, 1.816, 0.334], [-1.573, 4.54, 0.334], [0.0, 1.816, 0.334], [1.573, 4.54, 2.3], [3.145, 1.816, 2.3], [-1.573, 4.54, 2.3], [0.0, 1.816, 2.3], [0.0, 0.0, 2.872], [-1.573, 2.724, 2.872], [3.145, 0.0, 2.872], [1.573, 2.724, 2.872], [0.008, 0.022, 4.763], [-1.576, 2.723, 4.78], [3.148, -0.037, 4.741], [1.574, 2.739, 4.776], [1.593, 4.568, 5.453], [3.134, 1.767, 5.373], [-1.58, 4.555, 5.438], [0.009, 1.824, 5.46], [4.599, 2.69, 7.794], [1.696, 2.764, 7.909], [0.012, 1.871, 7.458], [3.121, 1.679, 7.318], [-1.591, 4.53, 7.396], [1.635, 4.581, 7.406], [3.159, -0.117, 8.079], [0.053, 0.02, 8.156], [-0.134, 2.554, 10.073], [0.19, 0.301, 10.033], [2.707, 1.807, 10.599], [3.134, -0.35, 9.988], [4.573, 2.401, 11.532], [-1.686, 4.609, 11.262], [4.849, -0.158, 11.398], [4.576, 2.405, 13.436], [1.404, 2.182, 14.022], [3.07, -0.542, 14.349], [3.069, 4.79, 14.468], [4.677, 2.085, 16.206], [1.522, 0.411, 16.764], [1.496, 3.951, 17.392], [-1.628, 3.927, 19.178], [3.135, 1.278, 19.201], [-0.089, 1.272, 19.195], [1.542, 3.987, 21.039], [1.545, 0.339, 21.606], [4.68, 2.171, 22.172], [1.571, 2.216, 24.033], [3.09, 4.859, 24.047], [0.043, 4.864, 24.049], [4.731, 2.15, 25.717], [1.613, 0.318, 26.423], [1.525, 4.156, 27.431]]}}], "notes_on_the_results": {"notes": ["in cell 1 the two interfaces together hold much more N than the semiconductor's formula gives, as the search could add and remove atoms; a real contact with less N to draw on could have another barrier", "in its cell the two crystals have mixed, so the interface isn't abrupt: the barrier there is that of the mixed layer found, and not of the contact's own crystal and face, and the interface energy includes the heat of that reaction, as far as this thin cell and short search let it go", "the search could add or remove atoms at the chemical potentials given, as if from a reservoir, and the interface energy includes what that gained; had the two crystals been their only source, with pure elements left over or the alloy's proportions shifted, the same cells would give 0.16 J/m², or less if those elements reacted in turn"]}, "run_times": ["structure search with the learned potential PET-MAD (98 atoms): 576 s on 16 vCPUs (AMD EPYC).", "r²SCAN relaxation in our DFT code (98 atoms): 440 s on 16 vCPUs (AMD EPYC).", "r²SCAN single point in our DFT code (98 atoms): 429 s on 16 vCPUs (AMD EPYC)."]}